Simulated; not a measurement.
{"step": "RhCl(PF3)2* → Rh(PF3)2* + Cl*", "face": "Rh(211)", "about": "Part of a network of reactions for the thermal atomic layer deposition of Rh on itself. The slab was cut from the crystal at rev-vdW-DF2's lattice (a = 3.811 Å), and is 8.4 Å thick, with its lowest 50% of atoms held. It has (111) terraces three atoms wide, between (100) steps. In rev-vdW-DF2's tests of this slab with Cl, CO and an adatom, a finer k-mesh than the energies' moved an energy of adsorption by up to 0.02 eV (1.3%), a wider cell (where the site was the same) by 0.006 eV (0.4%), and more held layers by 0.03 eV (1.7%), where the percentages are of those energies' mean size. The clean slab has no moment in rev-vdW-DF2, but r²SCAN+rVV10 has a magnetic state that is 2 meV an atom lower, which isn't used.", "method": "Plane-wave PAW DFT in our DFT code. rev-vdW-DF2 made the structures and vibrations, from starts that learned potentials proposed, and r²SCAN+rVV10, optB88-vdW and RPBE are single points on those structures. optB88-vdW is close kin to rev-vdW-DF2, so their agreement shows little, and RPBE has no dispersion, so it binds large fragments too weakly. A star marks what is adsorbed. Each fragment is alone in its cell on a clean face, where a film that grows is crowded and rough. Energies are electronic, with no zero-point energy unless they say so. The slab is Rh120, with its lowest 60 atoms held, in a cell of 1.78 nm² by 25 Å, with a dipole correction. Its k-mesh is 2×2 shifted for structures and 2×2 shifted for energies, which are extrapolated from a Gaussian smearing of 0.2 eV. Each energy had a search for lower electronic states. rev-vdW-DF2's also tested for a magnet, and the other methods have spin only where it found one. Wavenumbers are with the slab held still, so by the reduced mass the stretch of a bond to one of its atoms is too low, by up to about half where that atom is much the lighter. Reactants and products are each at their lowest found, and apart, from runs that aren't among those timed here. For a metal complex that any cycle doses, a whole silane, H2, O2, O3 and N2O, that is only among the forms in which it lands from the gas. Free molecules and solids were relaxed in rev-vdW-DF2 too, in cells and meshes of their own, and each method has one cutoff for them and the slab. Atoms count as bonded within 1.22 times the sum of their covalent radii plus 0.1 Å, and hollows of different stacking aren't told apart.", "search": "The learned potential PET-MAD began 18 scans and 40 guesses with the bonds half made, and refined the lowest, which it also tried at 24 other places. Another learned potential climbed from 32 copies of the lowest tops. DFT tried 3 of the lowest paths, and a lower one may exist. Moves between sites and conformers are taken to be faster than the step. One calculator jumped between all these structures, which is the likely cause of any warning on its trajectory's energy.", "known_errors": ["Against 15 barriers of small molecules on Ru, Rh, Ir and NiAl, derived from measurements (three are those of functionals that match molecular beams, one of them RPBE), the mean absolute error was 0.41 eV (46% of the mean size) in rev-vdW-DF2, 0.50 (55%) in r²SCAN+rVV10, 0.35 (39%) in optB88-vdW and 0.16 (18%) in RPBE. On average rev-vdW-DF2 put the 7 from the gas 0.56 eV (77%) too low, the 5 splittings on the surface 0.29 eV (31%) too low and the 3 recombinations 0.28 eV (22%) too high. In rev-vdW-DF2, 29 differences between them of over 0.2 eV (0.87 on average) were 58% off, and 86% had the right sign. So rev-vdW-DF2 missed our pass mark (0.2 eV and 25%, with differences under 50% off and 85% right in sign). RPBE met it. Trends between faces are barely tested. No measured case had a halogen, a precursor or a large ligand, or was on Mo or a silicide.", "In all 26 whole reactions that were checked against tabulated enthalpies (of metal halides, carbonyls and RuO₄), all four methods put the way from the gaseous precursor to the film too far uphill, by a mean 1.6 to 1.9 eV a molecule (47% to 57% of the mean size). Their spread doesn't show this error, and how it's shared among the steps is unknown.", "A random 162 steps were searched again on PET-MAD alone, about three times as hard and from another seed. In rev-vdW-DF2 its top was over 0.1 eV lower (about 14% of a typical barrier) in 24, and that much higher in 11. Only 10 of the lower ones were converged saddles that lead to the products, and those were at most 0.5 eV lower.", "As a test of the program alone, VASP made r²SCAN+rVV10 single points on the same structures for 1099 steps of smaller fragments without spin. Its barriers differed from our DFT code's by a mean 0.004 eV (0.6% of their mean size), and by at most 0.03."], "outcome": "The top is a saddle that was converged on DFT's forces, with a negative curvature along its mode. DFT relaxations from its two sides gave the structures before and after it. Those could stop at 0.05 eV/Å, so either may be a shelf and no true minimum. The Rh–Cl distance is already 2.88 Å in the minimum before this saddle, as such a bond is stretched in the reactant too.", "top_above_the_reactants_eV": {"rev-vdW-DF2": 0.08, "r²SCAN+rVV10": 0.07, "optB88-vdW": 0.07, "RPBE": 0.03, "range": "0.05 eV, of values near zero (0.01 eV without RPBE)"}, "top_above_the_free_molecule_eV": {"rev-vdW-DF2": -4.16, "r²SCAN+rVV10": -4.73, "optB88-vdW": -4.16, "RPBE": -2.19, "range": "2.54 eV, 67% of their mean size (0.57 eV without RPBE)", "signs": "agree"}, "reaction_energy_eV": {"rev-vdW-DF2": -0.59, "r²SCAN+rVV10": -0.58, "optB88-vdW": -0.63, "RPBE": -0.83, "range": "0.25 eV, 38% of their mean size (0.05 eV without RPBE)", "signs": "agree"}, "rates": {"about": "By transition-state theory, at kT/h over the highest in free energy of the top and the two sides, with no tunnelling, diffusion or count of equivalent paths. Where two fragments meet, a constant is per site, and is to be multiplied by both coverages. The adsorbate's atoms vibrate harmonically on a rigid slab, with imaginary modes and those under 50 cm⁻¹ raised to that, which understates the entropy of what is loosely bound.", "°C": [200, 300, 400], "forward": {"rev-vdW-DF2_zero_point_change_to_the_top_eV": 0.0, "rev-vdW-DF2_prefactor_over_the_top_at_300_°C_per_s": "2.0e+12", "log10_rate_constant_per_s": {"rev-vdW-DF2": [11.5, 11.6, 11.7], "r²SCAN+rVV10": [11.5, 11.7, 11.8], "optB88-vdW": [11.6, 11.7, 11.8], "RPBE": [12.0, 12.0, 12.1], "range": [0.5, 0.4, 0.4], "range_without_RPBE": [0.1, 0.1, 0.1]}}, "backward": {"rev-vdW-DF2_zero_point_change_to_the_top_eV": -0.03, "rev-vdW-DF2_prefactor_over_the_top_at_300_°C_per_s": "2.8e+12", "log10_rate_constant_per_s": {"rev-vdW-DF2": [5.5, 6.8, 7.6], "r²SCAN+rVV10": [5.8, 7.0, 7.8], "optB88-vdW": [5.3, 6.6, 7.5], "RPBE": [3.4, 5.0, 6.2], "range": [2.4, 2.0, 1.6], "range_without_RPBE": [0.5, 0.4, 0.3]}}, "from_the_gas": {"about": "Of an ideal gas that is trapped at every collision, and then either leaves or takes this step, on 15 sites a nm².", "collisions_per_site_and_s_at_10_Pa": [4600.0, 4100.0, 3800.0], "log10_chance_per_collision": {"rev-vdW-DF2": [0.0, 0.0, 0.0], "r²SCAN+rVV10": [0.0, 0.0, 0.0], "optB88-vdW": [0.0, 0.0, 0.0], "RPBE": [0.0, 0.0, 0.0], "range": [0.0, 0.0, 0.0], "range_without_RPBE": [0.0, 0.0, 0.0]}}}, "in_rev-vdW-DF2": {"apart": {"RhCl(PF3)2*": "Rh to 5 Rh; Cl to 3 Rh; P to 1 Rh", "Rh(PF3)2*": "Rh to 5 Rh", "Cl*": "Cl to 2 Rh"}, "along_the_path": {"before": {"eV_against_the_top_on_the_structures_mesh": -0.08, "parting_Rh1–Cl2_Å": 2.88, "bonded": "Rh to 5 Rh; Cl to 3 Rh; P to 1 Rh"}, "top": {"eV_against_the_top_on_the_structures_mesh": 0.0, "parting_Rh1–Cl2_Å": 3.02, "bonded": "Rh to 5 Rh; Cl to 2 Rh; P to 1 Rh"}, "after": {"eV_against_the_top_on_the_structures_mesh": -0.63, "parting_Rh1–Cl2_Å": 4.79, "bonded": "Rh to 5 Rh; Cl to 2 Rh"}}, "at_the_top": {"bonds_to_the_slab_Å": {"Rh1–Rh(s)": [2.66, 2.68, 2.69, 2.71, 2.8], "Cl2–Rh(s)": [2.4, 2.45], "P4–Rh(s)": [2.47]}, "own_bonds_Å": {"Rh1–P4": 2.25, "F3–P4": 1.62, "P4–F5": 1.61, "P4–F6": 1.59, "Rh1–P8": 2.18, "F7–P8": 1.58, "P8–F9": 1.58, "P8–F10": 1.58}, "bader_charge_e": -0.48, "bader_charges_e": {"Rh1": -0.06, "Cl2": -0.4, "F3": -0.8, "P4": 2.3, "F5": -0.78, "F6": -0.79, "F7": -0.79, "P8": 2.44, "F9": -0.81, "F10": -0.79}, "work_function_eV": {"clean": 5.14, "with_it": 5.49}, "d_band_centre_of_the_bonded_atoms_when_clean_eV": -1.74, "largest_move_of_a_slab_atom_Å": 0.09, "wavenumbers_cm-1": "55i 31 32 39 41 52 75 88 108 121 125 150 178 188 194 224 241 264 295 341 352 381 477 490 702 730 790 801 826 828", "structure_Å": "Rh1 0.00 0.00 0.92; Cl2 2.59 1.41 1.60; F3 -1.44 2.96 2.20; P4 -1.25 1.35 2.22; F5 -0.33 1.45 3.54; F6 -2.55 0.92 3.03; F7 1.46 -1.12 3.57; P8 0.41 -1.49 2.46; F9 0.99 -2.92 2.11; F10 -0.76 -1.96 3.40; Rh(s) -0.15 1.38 -1.37; Rh(s) 0.42 -1.30 -1.40; Rh(s) 2.28 0.45 -0.64; Rh(s) -1.80 -1.73 0.02; Rh(s) -2.39 0.95 0.07; Rh(s) 4.18 2.27 0.02"}}, "notes": ["Whatever has over nine atoms other than H is in a wider cell than the rest. Each energy is taken against its own cell's clean slab."], "doubts": ["Some of these results are doubtful; see the notes after them."], "notes_on_the_results": {"doubts": ["RhCl(PF3)2* is 0.16 eV higher in rev-vdW-DF2 in the lowest pose found with no bond past the usual limit.", "On PET-MAD the molecule broke as it landed in 63 of 112 tries, so it probably also has a faster way to split than this one."]}, "run_times": ["a search for a fragment's poses with the learned potential PET-MAD (130 atoms): 2,266 s on 16 vCPUs (AMD EPYC).", "a search for a step's saddles with the learned potential PET-MAD (130 atoms): 1,380 s on 16 vCPUs (AMD EPYC).", "rev-vdW-DF2 search for a saddle and its ends in our DFT code, with the learned potential PET-MAD choosing the steps, 4 runs (130 atoms): 916 to 8,925 s each on 16 vCPUs (AMD EPYC, Intel Xeon).", "rev-vdW-DF2 relaxation of a slab in our DFT code (120 atoms): 124 s on 16 vCPUs (AMD EPYC).", "rev-vdW-DF2 single point on a slab in our DFT code, with a search for lower electronic states, 3 runs (120 to 130 atoms): 351 to 678 s each on 16 vCPUs (AMD EPYC, Intel Xeon).", "r²SCAN+rVV10 single point on a slab in our DFT code, with a search for lower electronic states, 2 runs (120 to 130 atoms): 295 to 496 s each on 16 vCPUs (AMD EPYC, Intel Xeon).", "optB88-vdW single point on a slab in our DFT code, with a search for lower electronic states, 2 runs (120 to 130 atoms): 85 to 117 s each on 16 vCPUs (AMD EPYC, Intel Xeon).", "RPBE single point on a slab in our DFT code, with a search for lower electronic states, 2 runs (120 to 130 atoms): 92 to 174 s each on 16 vCPUs (AMD EPYC, Intel Xeon).", "searches for saddles and their ends with a learned potential, and not DFT (130 atoms): 23 s on one shared H100.", "rev-vdW-DF2 force constants of an adsorbate by finite differences in our DFT code, 2 runs (130 atoms): 1,704 to 4,943 s each on 16 vCPUs (AMD EPYC, Intel Xeon)."]}